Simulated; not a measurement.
{"formula": "ScVO4", "space_group": "Cmcm", "property": "point defect", "of": {"defect": "interstitial V"}, "method": {"name": "DD-RSH-CAM supercell at one k-point, with the atoms held where r²SCAN left them after a search in PBEsol, and corrected for its size", "program": "VASP 6.6.1, with our DFT code for the band gap and the permittivities, and pydefect 0.10.1 for the correction"}, "notes": ["Charges from +5 to −1 were calculated, in a supercell of 72 atoms whose images lie 9.5 Å apart. There, at one mean-value k-point, away from Γ, VASP relaxed 40 defect structures with PBEsol, and then, with r²SCAN, the best at each charge that the defect held. A relaxation stops, often at its first step in the second functional, once it is predicted to gain under 4 meV more in the first or 8 meV in the second, and that gain is counted. One that runs out of steps may have up to 50 meV left. The size correction (after Kumagai and Oba) uses a static permittivity of 12.6 to 14.8 by axis.", "Where V has a partly filled d or f shell, its levels are less sure, since its structures and spins come from semilocal functionals, and a hybrid too can misplace such a shell.", "Only its likeliest places were calculated, so a lower one may have been missed. Only the nearest neighbours are listed, so longer bonds may be left out.", "The remaining notes are on the crystal's structure and ground state.", "In our tests on thirteen oxides of pentavalent V, the gap in r²SCAN was from 13% narrower than the measured one to 30% wider, and more often wider."], "caution": "Some of these results are doubtful; see the notes after them.", "values": {"host_band_gap_eV": 6.25, "stable_charges": [4, 3, 2, 0, -1], "transition_levels": [{"charges": "+4/+3", "above_valence_band_eV": 2.3, "below_conduction_band_eV": 3.96}, {"charges": "+3/+2", "above_valence_band_eV": 2.99, "below_conduction_band_eV": 3.27}, {"charges": "+2/0", "above_valence_band_eV": 3.55, "below_conduction_band_eV": 2.7}, {"charges": "0/-1", "above_valence_band_eV": 3.77, "below_conduction_band_eV": 2.49}]}, "structure": {"cell": {"a": 5.682, "b": 8.43, "c": 6.518}, "sites": [["Sc", "4a", 0, 0, 0], ["V", "4c", 0, 0.3599, 0.25], ["O", "8f", 0, 0.2449, 0.0433], ["O", "8g", 0.24, 0.9752, 0.25]], "relaxed_in": "r²SCAN", "starting_structure": "a calculated one from the Open Quantum Materials Database"}, "ground_state": {"method": "r²SCAN", "program": "our DFT code", "energy_above_hull_meV_per_atom": 13, "magnetic_order": "none"}, "notes_on_the_results": {"notes": ["VASP then ran DD-RSH-CAM on seven of the defect's structures and on the perfect cell, with the atoms held. Those are the states that were stable in r²SCAN or might become so, with any other spin that lay lowest in PBEsol but that neither of the two could hold, and the hybrid hasn't tested any other charge. The valence-band top is the perfect cell's highest level, moved by r²SCAN's step from its k-point to the true top, and the gap of 6.3 eV is DD-RSH-CAM's by our DFT code. DD-RSH-CAM's share of exact exchange falls from 100% at short range to 24% at long range, which is the inverse of the crystal's electronic permittivity, and is half way between at 0.4 Å. Where a band edge is made of d levels whose shell isn't full, DD-RSH-CAM's gap can be far too wide: by 1 to 3 eV in the monoxides from MnO to NiO (Liu et al., 2020, J. Phys.: Condens. Matter 32, 015502). In our tests it is 0.7 eV too wide in TiO₂, whose shell is empty, and in LiCoO₂, whose cobalt has no moment, it is 6.5 eV where HSE06 gives 4.2.", "As the Fermi level rises through the gap, the defect's charge goes from +4 to +3, then +2, then 0, then −1. (+4/+3) lies 2.30 eV above the valence-band top and 3.96 eV below the conduction-band bottom. (+3/+2) lies 2.99 eV above the valence-band top and 3.27 eV below the conduction-band bottom. (+2/0) lies 3.55 eV above the valence-band top and 2.70 eV below the conduction-band bottom. It takes more than one electron at once (negative U), and there the charge +1 lies 0.26 eV higher. (0/−1) lies 3.77 eV above the valence-band top and 2.49 eV below the conduction-band bottom.", "Counting from the valence-band top, the study from r²SCAN's energies, in HSE06's gap of 4.6 eV, has (+4/+3) at 2.05 eV; (+3/+2) at 2.31 eV; (+2/+1) at 3.45 eV; (+1/0) at 3.95 eV; (0/−1) at 4.28 eV. That puts (+4/+3) 2.58 eV, (+3/+2) 2.32 eV, (+2/+1) 1.18 eV, (+1/0) 0.67 eV and (0/−1) 0.35 eV below HSE06's conduction-band bottom. Not all of that study's levels are settled.", "At a charge of +3, with two unpaired electrons and 94% of the atoms' spin on one V, it has 4 O at 1.79 to 1.95 Å, and one V atom has moved 1.5 Å away from it. At a charge of +2, with three unpaired electrons and 88% of the atoms' spin on one V, it has 6 O at 1.98 to 2.29 Å. At a charge of +4, with one unpaired electron and 93% of the atoms' spin on one V, it has 4 O at 1.68 to 1.89 Å, and one V atom has moved 1.5 Å away from it. At a charge of 0, with five unpaired electrons and 96% of the atoms' spin on three V, it has 6 O at 2.01 to 2.11 Å. At a charge of −1, with four unpaired electrons and 97% of the atoms' spin on four V, it has 6 O at 2.04 to 2.13 Å.", "At a charge of −1, DD-RSH-CAM leaves a force of 4.7 eV/Å, net of any in the perfect cell, on an atom, so that state might gain up to some tenths of an eV by relaxing.", "In r²SCAN another spin lay about as low at a charge of 0. The hybrid may not have been run with that spin, so such a charge may be more stable than it seems here.", "In the study in r²SCAN, the last electron at a charge of −1 is bound hardly more deeply, if at all, than one that traps itself in the perfect crystal, which gains 0.39 eV with its self-interaction avoided. So it may belong or pass to the host, and that charge may not be stable.", "The remaining notes are on the crystal's structure and ground state.", "The crystal lies 13 meV per atom above another structure of this formula, a measured one (COD 4501809) in space group I4_1/amd."], "on_the_method": {"known_error": "This sort of defect wasn't checked systematically, but donors' levels deeper than 0.1 eV were 0.4 eV from measured ones on average, and anion vacancies' 0.2 eV."}}, "run_times": {"this_property": ["Our DFT code, r²SCAN DFPT permittivity and Born charges with their ground state (12 atoms, 60 k-points, further k-points of its own for the field's response): 11 s on 16 vCPUs (AMD EPYC).", "Our DFT code, RPA@r²SCAN dielectric matrix at one q-point with its ground state (12 atoms, 4 k-points, 651 empty bands, 150 eV screening cutoff): 9 s on 16 vCPUs (AMD EPYC).", "Our DFT code, DD-RSH-CAM single point (12 atoms, 45 k-points): 33 s on 16 vCPUs (AMD EPYC).", "Our DFT code, DD-RSH-CAM's screened stand-in single point with band energies (12 atoms, 45 k-points, bands at 5 k-points): 49 s on 16 vCPUs (AMD EPYC).", "Our DFT code, r²SCAN single point (12 atoms, 60 k-points): 7 s on 4 vCPUs (AMD EPYC).", "Our DFT code, HSE06 single point with band energies (12 atoms, 45 k-points, bands at 5 k-points): 53 s on 16 vCPUs (AMD EPYC).", "Our DFT code, r²SCAN single point with band energies (12 atoms, 180 k-points, bands at 4 k-points): 8 s on 4 vCPUs (AMD EPYC).", "Our DFT code, r²SCAN DFPT Γ-point phonons, permittivity and Born charges with their ground state (12 atoms, 60 k-points, further k-points of its own for the field's response): 19 s on 16 vCPUs (AMD EPYC).", "pydefect, finite-size charge corrections, 49 runs: 2 to 4 s each on 4 vCPUs, summing to 2.0 min.", "Its runs, timed or not, include those on the perfect crystal, and the semilocal search for the defect's structures."]}}